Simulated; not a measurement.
{"formula": "Ba2FeRuO6", "space_group": "Fm-3m", "property": "magnetic ordering temperature, exchange couplings and magnons", "method": {"name": "r²SCAN linear response, with a classical Monte Carlo", "program": "The DFT code and UppASD 6.0.2"}, "notes": ["These values belong to the calculated collinear order, which may well not be the real one, and another order would have others.", "The spins are turned slightly, with all the electrons free to relax, and the energy is mapped on E = −Σ J e·e over pairs of unit vectors, so a positive J favours parallel spins.", "The response leaves out the U with which the crystal was relaxed.", "The model leaves out anisotropy, which can hold a collinear order against a small gain.", "The Curie–Weiss temperature is much rougher than an ordering temperature, and can have the wrong sign where couplings compete.", "A coupling's neighbours are the number of such pairs that an atom of its first site has, on average.", "The remaining notes are on the crystal's structure and ground state.", "r²SCAN+U can choose the wrong magnetic order, or give one to a crystal that really has none."], "caution": "Some of these results are doubtful; see the notes after them.", "structure": {"cell": {"a": 8.026}, "sites": [["Ba", "8c", 0.25, 0.25, 0.25], ["Fe", "4a", 0, 0, 0], ["Ru", "4b", 0.5, 0.5, 0.5], ["O", "24e", 0.2544, 0, 0]], "relaxed_in": "r²SCAN+U (U = 2.5 eV on Fe)", "starting_structure": "a calculated one from the Alexandria database"}, "values": {"neel_temperature_K": null, "mean_field_temperature_K": null, "curie_weiss_temperature_K": -325, "model_keeps_the_order": false, "magnon_bandwidth_meV": null, "mean_spins_with_what_they_induce_μB": {"Fe": 4.68, "Ru": 2.85}, "chief_couplings": [{"pair": "Fe–Ru", "distance_Å": 4.01, "neighbours": 3, "spins": "opposed", "J_meV": -12.5}, {"pair": "Fe–Ru", "distance_Å": 4.01, "neighbours": 3, "spins": "parallel", "J_meV": 0.8}, {"pair": "Fe–Fe", "distance_Å": 5.67, "neighbours": 6, "spins": "parallel", "J_meV": -1.1}, {"pair": "Fe–Fe", "distance_Å": 5.67, "neighbours": 6, "spins": "opposed", "J_meV": 0.7}, {"pair": "Fe–Fe", "distance_Å": 8.03, "neighbours": 6, "spins": "opposed", "J_meV": -7.9}, {"pair": "Ru–Ru", "distance_Å": 5.67, "neighbours": 6, "spins": "parallel", "J_meV": -7.1}, {"pair": "Ru–Ru", "distance_Å": 5.67, "neighbours": 6, "spins": "opposed", "J_meV": -4.8}, {"pair": "Ru–Ru", "distance_Å": 8.03, "neighbours": 6, "spins": "opposed", "J_meV": 0.7}]}, "ground_state": {"method": "r²SCAN+U", "program": "dft", "energy_above_hull_meV_per_atom": 0, "magnetic_order": "antiferromagnetic"}, "notes_on_the_results": {"notes": ["In this calculation it is an insulator. The moment on O (0.25 μB) counts as induced, and not as a spin. Induced moments are by Hirshfeld's partitioning.", "All of one atom's couplings add up to: Fe +74.5, Ru +22.7 meV. In such a sum each counts as positive where it favours this order. The model fades them out between 7 and 14 Å, and each sum is of the faded ones, though the chief couplings are given whole. Pairs that the crystal's symmetry relates have different couplings in this order, which no Heisenberg model on a rigid lattice would give. One cause may be that the order strains the cell, so that the pairs' lengths differ from those listed by up to 0.03 Å. The couplings are therefore averaged, and then add up to: Fe +45.0, Ru −3.74 meV. In the model, parallel spins lie 56 meV per spin above this order, with the structure held.", "Cooled in UppASD, the model ends in a spiral or canted state, 8.3 meV per spin below this order. That gain is 44.6% of the cooled state's energy. In that state the Fe–Ru pairs at 4.01 Å that are parallel in this order have a mean cosine of −0.04, and the Ru–Ru pairs at 5.67 Å that are parallel in this order have a mean cosine of −0.33. That is for the averaged couplings. With those that were calculated, a small turn lowers this order's energy.", "In a classical Monte Carlo (UppASD) the cooled state orders at 115 K, against 174 K in mean field. Since that state isn't the collinear order that was calculated, neither of its temperatures is given as a value. Couplings from small turns may not hold so far from the calculated order, so they suggest only that turning some spins would lower it.", "The response is on a k-mesh of 108 points, with a smearing of 0.05 eV.", "With the same couplings, quantum spins that all had one S would have mean-field and Curie–Weiss temperatures (S + 1)/S times as large as these classical ones. But the model's moments differ in size, and if the real spins do too, no such factor holds.", "For Cr, Mn, Fe and Ni, r²SCAN's couplings are usually too strong (judging by Alaei et al., arXiv:2504.15764). Classical spins order too low, which partly hides that in the temperature.", "The remaining notes are on the crystal's structure and ground state.", "In its magnetic order, a distortion shifts atoms by up to 0.05 Å, which is averaged out in the structure that is given.", "The crystal has moments on Ru, which has no U, and in our tests on such compounds the gap in r²SCAN+U was typically a third of HSE06's.", "The ground state leaves out spin–orbit coupling, which is strong on Ru, and can change or remove the moments, and with them the order and any gap."]}, "run_times": {"this_property": ["r²SCAN single point (20 atoms, 64 k-points, spin-polarised, light settings): 18 s on 4 vCPUs (AMD EPYC).", "r²SCAN single point with exchange couplings (20 atoms, 108 k-points, spin-polarised): 2.9 min on 16 vCPUs (Intel Xeon).", "UppASD, classical Heisenberg Monte Carlo temperature scan with the model's ground state (4 spins and 356 couplings per cell, supercells of some thousands of spins): 2.2 min on 2 vCPUs (AMD EPYC).", "Together these used 52 vCPU-minutes."]}}